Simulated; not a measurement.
{"formula": "LiH", "space_group": "Fm-3m", "property": "the bulk modulus, at the volume where the RPA's energy is least", "method": {"name": "the RPA on the bulk modulus, starting from the crystal as relaxed in r²SCAN", "program": "VASP 6.6.1; our DFT code", "by_quantity": ["bulk modulus: RPA"], "in_general": "Exact exchange plus correlation in the random-phase approximation (RPA), on r²SCAN's orbitals, at five volumes, without vibrations. The ground state's own method gives the curve's shape. Against measurements listed by Goldzak et al. (2022) and Levämäki et al. (2014), it missed on average by 2% for seven simple insulators, 4% for ten nonmagnetic transition metals and 7% for five soft metals. r²SCAN missed by 3, 8 and 6%. VASP gives the exchange and correlation energies, or our DFT code for a soft metal, and in a check the other repeats them. Our own scripts choose the cells, combine and extrapolate the runs, and fit the curve.", "caveats": ["The error is judged from the energies' scatter and their changes with the settings, and from the error of the volume, on which a modulus depends steeply. It leaves out the RPA's own error."]}, "notes": ["VASP calculated the energy by the RPA, with exact exchange, on r²SCAN's orbitals, at 6.58, 7.27, 8.04, 8.88 and 9.82 Å³ per atom.", "The error is judged from the energies' scatter and their changes with the settings, and from the error of the volume, on which a modulus depends steeply. It leaves out the RPA's own error. The calculations went as far as 125 k-points."], "values": {"bulk_modulus_by_the_RPA_in_GPa": 37}, "structure": {"cell": {"a": 4.006}, "sites": [["Li", "4a", 0, 0, 0], ["H", "4b", 0.5, 0.5, 0.5]], "relaxed_in": "r²SCAN", "starting_structure": "a measured one, of the deuterated compound, from the Crystallography Open Database"}, "notes_on_the_results": {"notes": ["Bulk modulus by the RPA: 37 ± 4 GPa, at zero pressure and without vibrations. That is at 7.91 Å³ per atom, where its energy is least.", "From the same cells r²SCAN gives 36 GPa, at its own 8.04 Å³ per atom, and 38 at the RPA's volume. The two methods' own moduli differ by no more than the error, so this doesn't settle which is the larger.", "At those volumes the RPA's energy lies 33, 8, 0, 12 and 39 meV per atom above the lowest of them, and r²SCAN's figures are 39, 9, 0, 9 and 33.", "r²SCAN's curve is scaled and tilted to fit the RPA's energies, which scatter about it by 0.7 meV per atom. The symmetry is kept, so nothing here tests whether the crystal is stable."], "on_the_method": {"uncertainty_of_the_calculation": {"bulk modulus": "3.4 GPa"}}}, "run_times": {"this_calculation": ["Our DFT code, r²SCAN relaxation in a fixed cell, 5 runs (2 atoms, 13×13×13 k-mesh, 1 step): 1 to 3 s each on 4 vCPUs, summing to 8 s."]}}